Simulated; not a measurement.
{"formula": "NaCe2Ag3S6", "space_group": "C2/m", "property": "Bader charges", "method": {"name": "r²SCAN, with Bader's analysis of the density", "program": "our DFT code", "known_error": "In our tests on over 100 crystals, our DFT code's and VASP's mean charges of an element differed by 0.01 e in the median, and by about 0.3 e at most, in perchlorates, where our DFT code's match a calculation with all the electrons."}, "notes": ["A Bader charge is not an oxidation state: in a salt it's usually smaller, and in an alloy it also counts how the atoms share the space.", "Our own script averages the atoms' charges, and gives any maximum of the density on a bond between two like atoms of a non-metal or metalloid to those atoms.", "The remaining notes are on the crystal's structure and ground state.", "r²SCAN leaves the 4f electron of trivalent Ce at the Fermi level, which can make an insulator a metal. A partly filled 4f shell has several states in r²SCAN, and a calculation can end in one that is up to 0.1 eV per atom above the lowest.", "r²SCAN puts Cu's and Ag's filled d levels too high, so such a compound's gap is typically 0.6 to 1.1 eV too narrow, and can close."], "caution": "The crystal's structure or ground state is in some doubt; see the notes after the results.", "values": {"mean_charges_e": {"Na": 0.86, "Ag": 0.48, "Ce": 1.94, "S": -1.03}, "mean_basin_volumes_Å3": {"Na": 9.0, "Ag": 19.6, "Ce": 18.5, "S": 26.1}}, "structure": {"cell": {"a": 16.037, "b": 4.146, "c": 7.96, "beta": 98.66}, "sites": [["Na", "2a", 0, 0, 0], ["Ag", "2c", 0, 0, 0.5], ["Ag", "4i", 0.3375, 0, 0.147], ["Ce", "4i", 0.342, 0, 0.6745], ["S", "4i", 0.1677, 0, 0.5591], ["S", "4i", 0.176, 0, 0.1054], ["S", "4i", 0.4941, 0, 0.2542]], "relaxed_in": "r²SCAN", "starting_structure": "a calculated one from the Alexandria database"}, "ground_state": {"method": "r²SCAN", "program": "our DFT code", "energy_above_hull_meV_per_atom": 48, "magnetic_order": "none"}, "notes_on_the_results": {"notes": ["The remaining notes are on the crystal's structure and ground state.", "Its Ce comes out tetravalent, with no moment, which is doubtful in a compound without N, O, F or Cl: in our tests Ce was trivalent in all 30 such compounds that had a gap and a measured structure, though most of their formulas ask for that. So the real crystal, if it exists, may have moments on Ce, and then a narrower gap or none, whatever the method's usual error."]}, "run_times": {"this_property": ["Our DFT code, r²SCAN single point with Bader charges (12 atoms, 162 k-points): 2.2 min on 4 vCPUs (Intel Xeon)."]}}